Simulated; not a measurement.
{"formula": "YFe2Al3", "space_group": "Cmcm", "property": "magnetic ground state among collinear orders", "method": {"name": "r²SCAN", "program": "dft", "known_error": "On metals of V to Ni other than oxides and halides in our tests, it told rightly whether a magnet has a net moment or is an antiferromagnet in 82 of 96, made strong magnets' net moments 14% too large on average, and gave moments to 13 of 22 that have no magnetic order. Its competing phases and elements may have used any of our builds. Put on one zero, their energies agreed within 0.13 meV per atom in nine of ten, but about one magnetic run in fifty ended in another state."}, "notes": ["The moments are spins alone, and a site's is that within a sphere whose radius is about 0.4 of its atom's shortest bond.", "A label such as Al1 counts that element's sites, in the structure's order.", "Moments that are too large can reverse the polarisation's sign, as they do in iron.", "r²SCAN puts the magnetic metals Cr, Fe and Co too low in energy beside many of their compounds, so one that has been made can seem unstable, most of all where that element is among its competing phases.", "In our tests r²SCAN made most magnetic metals' net moments too large, a few by over half. A weak moment can be several times too large, and even a large one may not be real."], "caution": "Some of these results are doubtful; see the notes after them.", "values": {"magnetic_order": "ferromagnetic", "kind_of_order_is_decided_in_this_method": false, "net_moment_μB_per_formula_unit": 3.75, "magnetisation_T": 0.44, "site_moments_μB": {"Y": -0.08, "Fe": 2.11, "Al1": -0.05, "Al2": -0.06}, "spin_polarisation_at_fermi_level_percent": -16, "list_of_orders": [{"order": "parallel spins", "energy_meV_per_magnetic_atom": 0}, {"order": "spins opposed in none of the Fe–Fe pairs at 2.52 Å, half at 4.16 Å and all at 4.27 Å", "energy_meV_per_magnetic_atom": 9.6}, {"order": "spins opposed in none of the Fe–Fe pairs at 2.52 Å, half at 4.16 Å and none at 4.27 Å", "energy_meV_per_magnetic_atom": 14.3}, {"order": "spins opposed in none of the Fe–Fe pairs at 2.52 Å, none at 4.16 Å and all at 4.27 Å", "energy_meV_per_magnetic_atom": 15.9}, {"order": "spins opposed in all of the Fe–Fe pairs at 2.52 Å, all at 4.16 Å and all at 4.27 Å", "energy_meV_per_magnetic_atom": 152}]}, "structure": {"cell": {"a": 9.643, "b": 8.248, "c": 5.047}, "sites": [["Y", "4c", 0, 0.1613, 0.25], ["Fe", "8e", 0.2786, 0, 0], ["Al", "4c", 0, 0.5413, 0.25], ["Al", "8g", 0.1945, 0.7662, 0.25]], "relaxed_in": "r²SCAN", "starting_structure": "a calculated one from the Alexandria database"}, "ground_state": {"method": "r²SCAN", "program": "dft", "energy_above_hull_meV_per_atom": 95}, "notes_on_the_results": {"notes": ["By their coarse meshes of k-points, the list's energies can be several meV off.", "The polarisation is averaged over about 0.1 eV, and is negative since it favours the minority spin.", "The magnetic order is undecided, since the lowest states are too close to rank with confidence. One of them has opposed spins and no net moment, and the values are for another.", "This is the lowest state found from 22 collinear starts. The list's distances and energies, per Fe, are from rougher runs with fewer k-points, on the structure relaxed from parallel spins. With the two compared states relaxed and with the full k-points, the best other state lies 1.6 meV per Fe higher. The list leaves out further states, from +16.4 up."]}}